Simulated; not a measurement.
{"formula": "PbSn3Te4", "space_group": "Cmmm", "property": "spin–orbit splittings at the band edges", "method": {"name": "r²SCAN with spin–orbit coupling", "program": "dft", "known_error": "In our tests on 11 semiconductors with no atom heavier than tellurium, r²SCAN's split-off energies were typically 5% under the measured ones (in Carrier and Wei, arXiv:cond-mat/0403409), while its gaps are usually too narrow, and its spin splittings have had only one test against measurement (Sakano et al., arXiv:1205.3005)."}, "notes": ["The bands, and so the gap, were made self-consistent with spin–orbit coupling, with no atom moved.", "The remaining notes are on the crystal's structure and ground state.", "Without spin–orbit coupling, the gap in r²SCAN+rVV10 of a compound of Pb, Bi or Po can be far wider than the real one, as it is in PbTe and Bi₂Te₃.", "With spin–orbit coupling a gap in r²SCAN+rVV10 is usually too narrow, so it needn't be nearer the real one than the gap without."], "values": {"r²SCAN_gap_without_the_coupling_eV": 0.13, "r²SCAN_gap_with_the_coupling_eV": 0.0}, "structure": {"cell": {"a": 9.016, "b": 12.749, "c": 4.507}, "sites": [["Pb", "2a", 0, 0, 0], ["Sn", "2b", 0.5, 0, 0], ["Sn", "4f", 0.25, 0.25, 0.5], ["Te", "4h", 0.2554, 0, 0.5], ["Te", "4i", 0, 0.2526, 0]], "relaxed_in": "r²SCAN+rVV10", "starting_structure": "a calculated one from the Alexandria database"}, "ground_state": {"method": "r²SCAN+rVV10", "program": "dft", "energy_above_hull_meV_per_atom": 5, "magnetic_order": "none"}, "notes_on_the_results": {"notes": ["With the coupling any gap is under 0.05 eV in this functional, so there are no band edges to tell of."]}, "run_times": {"this_property": ["r²SCAN single point, 2 runs (8 atoms): 5 s (32 k-points) and 10 s (128 k-points) on 4 vCPUs (AMD EPYC).", "r²SCAN single point with band energies (8 atoms, 96 k-points, bands at 102 k-points): 9 s on 16 vCPUs (AMD EPYC).", "r²SCAN single point with band energies, 2 runs (8 atoms, 96 k-points): 8 s (bands at 4 k-points) and 10 s (bands at 17 k-points) on 4 vCPUs (AMD EPYC).", "r²SCAN+SOC single point with band energies (8 atoms, 54 k-points, with a search for the band edges over many further k-points): 25 s on 16 vCPUs (AMD EPYC).", "Together these used 11 vCPU-minutes."]}}